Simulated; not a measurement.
{"formula": "Sr2CaSe3", "space_group": "Immm", "property": "phonon spectrum", "method": {"name": "harmonic phonons by finite displacements in r²SCAN+rVV10", "program": "The DFT code for the forces and phonopy 4.13 for the interpolation, with our own scripts for the force constants and sums", "known_error": "In our tests of r²SCAN on insulators without moments, the highest optical frequency at Γ, without any longitudinal shift, was typically 1.3% from the measured one (91 crystals) and the entropy at 298 K 1.2% (62), with nine in ten within about 6 and 4%, but one soft polar mode was 30% too low."}, "notes": ["The force constants are from frozen waves at 5 distinct wavevectors, on a superlattice that is at least 8 Å across.", "The LO–TO splitting is from Born charges and ε∞ found by perturbation theory with r²SCAN.", "The optical frequencies at Γ are without the shift of the longitudinal modes.", "On a superlattice under 10 Å across the displacements may be off by 5% or more, since it has few of the long waves on which they rest.", "The sums over the modes are given whether or not the crystal survives to each temperature, and leave out anharmonicity and thermal expansion.", "An instability between the calculated wavevectors could be missed, as could a weak one to a uniform strain.", "The Debye temperature is that of a Debye spectrum with the same mean frequency, and can lie far from the usual one, which rests on the sound waves.", "The dispersion's lines are in the reciprocal axes of the conventional cell, and run from Γ up to the wave that doubles the primitive cell. A point with * is interpolated, which is least sure for the lowest branches, and can make a real mode imaginary. At ζ = 0 the longitudinal modes have their shift for that direction. On a superlattice under 10 Å across, a low mode with * can be off by half or more, as one was in our test of HfVGe.", "Wavevectors q are in the reciprocal axes of the conventional cell.", "The remaining notes are on the crystal's structure and ground state.", "The gap in r²SCAN+rVV10 is typically 20 to 30% too narrow, by our tests."], "values": {"has_imaginary_modes": false, "highest_frequency_cm-1": 236, "optical_frequencies_at_gamma_cm-1": [95, 96, 103, 106, 127, 130, 131, 143, 147, 151, 156, 162, 163, 166, 193], "highest_longitudinal_frequency_at_gamma_cm-1": 236, "frequencies_at_zone_boundary_cm-1": {"q = (0, 0, 1)": [55, 61, 71, 72, 78, 85, 103, 109, 112, 128, 143, 152, 159, 161, 166, 167, 189, 230], "q = (0, 1/2, 1/2)": [62, 71, 71, 81, 105, 115, 116, 117, 127, 130, 139, 147, 151, 154, 165, 184, 197, 216], "q = (1/2, 0, 1/2)": [70, 73, 75, 89, 97, 102, 118, 119, 133, 140, 141, 156, 157, 162, 163, 163, 170, 197], "q = (1/2, 1/2, 0)": [91, 96, 102, 106, 107, 116, 118, 124, 133, 135, 142, 142, 150, 161, 164, 170, 177, 207]}, "dispersion_cm-1": {"(ζ, 0, 0)": {"ζ = 0": [0, 0, 0, 95, 96, 103, 109, 127, 130, 131, 143, 149, 151, 156, 162, 167, 193, 231], "ζ = 1/4*": [47, 61, 84, 86, 97, 102, 105, 117, 124, 132, 140, 142, 158, 162, 165, 166, 182, 222], "ζ = 1/2*": [70, 76, 82, 83, 89, 110, 117, 120, 130, 138, 141, 156, 159, 162, 163, 164, 169, 198], "ζ = 3/4*": [58, 65, 68, 69, 92, 105, 114, 129, 132, 142, 143, 151, 157, 160, 160, 166, 183, 196], "ζ = 1": [55, 61, 71, 72, 78, 85, 103, 109, 112, 128, 143, 152, 159, 161, 166, 167, 189, 230]}, "(0, ζ, 0)": {"ζ = 0": [0, 0, 0, 95, 96, 106, 106, 127, 130, 131, 147, 151, 153, 156, 163, 167, 193, 223], "ζ = 1/4*": [30, 30, 65, 93, 104, 108, 112, 119, 127, 127, 148, 148, 156, 161, 164, 169, 202, 214], "ζ = 1/2*": [53, 54, 87, 97, 99, 108, 109, 127, 127, 131, 141, 142, 150, 163, 165, 175, 198, 217], "ζ = 3/4*": [67, 67, 76, 79, 80, 90, 111, 119, 124, 127, 147, 149, 152, 155, 162, 166, 198, 228], "ζ = 1": [55, 61, 71, 72, 78, 85, 103, 109, 112, 128, 143, 152, 159, 161, 166, 167, 189, 230]}, "(0, 0, ζ)": {"ζ = 0": [0, 0, 0, 95, 96, 103, 106, 127, 130, 139, 143, 147, 151, 162, 163, 167, 177, 236], "ζ = 1/4*": [15, 21, 29, 90, 90, 106, 112, 115, 123, 143, 146, 149, 153, 161, 164, 167, 177, 235], "ζ = 1/2*": [30, 42, 56, 81, 81, 96, 110, 112, 120, 138, 143, 151, 160, 161, 164, 167, 180, 233], "ζ = 3/4*": [44, 61, 71, 76, 76, 86, 98, 112, 125, 125, 143, 152, 160, 161, 165, 167, 186, 231], "ζ = 1": [55, 61, 71, 72, 78, 85, 103, 109, 112, 128, 143, 152, 159, 161, 166, 167, 189, 230]}}, "density_of_states": {"bin_width_cm-1": 20, "percent_of_modes": [0, 1, 2, 8, 14, 16, 15, 19, 14, 5, 4, 1]}, "mean_frequency_cm-1": 130, "mean_frequency_by_element_cm-1": {"Sr": 122, "Ca": 162, "Se": 125}, "debye_temperature_of_the_mean_frequency_K": 250, "widest_gap_cm-1": 0, "zero_point_energy_meV_per_atom": 24.2, "vibrational_free_energy_meV_per_atom": {"50 K": 24, "100 K": 19, "200 K": -4, "298 K": -39, "600 K": -189, "1000 K": -447}, "vibrational_entropy_J_per_K_mol_atoms": {"50 K": 4.3, "100 K": 14.2, "200 K": 28.9, "298 K": 38.4, "600 K": 55.5, "1000 K": 68.2}, "isochoric_heat_capacity_J_per_K_mol_atoms": {"50 K": 9.5, "100 K": 18.6, "200 K": 23.1, "298 K": 24.1, "600 K": 24.7, "1000 K": 24.9}, "isochoric_specific_heat_at_298_K_J_per_g_K": 0.319, "mean_on_site_force_constant_N_per_m": {"Sr": 84, "Ca": 66, "Se": 79}, "rms_displacement_along_one_axis_at_298_K_Å": {"Sr": 0.094, "Ca": 0.101, "Se": 0.094}, "rms_displacement_along_one_axis_at_0_K_Å": {"Sr": 0.042, "Ca": 0.053, "Se": 0.044}, "rms_displacement_by_axis_at_298_K_Å": {"Sr": {"a": 0.093, "b": 0.092, "c": 0.095}, "Ca": {"a": 0.098, "b": 0.108, "c": 0.097}, "Se": {"a": 0.093, "b": 0.095, "c": 0.093}}}, "structure": {"cell": {"a": 4.332, "b": 6.15, "c": 13.011}, "sites": [["Sr", "4i", 0, 0, 0.3326], ["Ca", "2a", 0, 0, 0], ["Se", "2d", 0.5, 0, 0.5], ["Se", "4j", 0.5, 0, 0.1593]], "relaxed_in": "r²SCAN+rVV10", "starting_structure": "a calculated one from the Alexandria database"}, "ground_state": {"method": "r²SCAN+rVV10", "program": "dft", "energy_above_hull_meV_per_atom": 14, "magnetic_order": "none"}, "notes_on_the_results": {"notes": ["The zone's boundary is listed only where a wave doubles the cell. The softest mode there has 57% of its kinetic energy on Sr and 43% on Se, and moves the atoms mostly along b.", "The spectrum has no gap wider than 6 cm⁻¹."]}, "run_times": {"this_property": ["r²SCAN+rVV10 single point, 9 runs (6 atoms, 120 k-points): 11 to 21 s each on 4 vCPUs (AMD EPYC), summing to 2.9 min.", "r²SCAN+rVV10 single point, 23 runs (12 atoms, 60 k-points): 10 to 15 s each on 16 vCPUs (AMD EPYC), summing to 4.7 min.", "r²SCAN DFPT permittivity and Born charges with their ground state (6 atoms, 48 k-points, further k-points of its own for the field's response): 42 s on 4 vCPUs (AMD EPYC).", "phonopy, phonon spectrum and thermal properties from given force constants (6 atoms): 3 s on 4 vCPUs (AMD EPYC).", "phonopy, phonon density of states from given force constants (6 atoms): 2 s on 4 vCPUs (AMD EPYC).", "phonopy, phonon dispersion from given force constants (6 atoms): 2 s on 4 vCPUs (AMD EPYC).", "Together these used 90 vCPU-minutes."]}}